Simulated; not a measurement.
{"formula": "Sr2FeO3F", "space_group": "P4/nmm", "property": "magnetocrystalline anisotropy and orbital moments", "method": {"name": "r²SCAN with spin–orbit coupling, in the projected form, by second variation", "program": "dft", "known_error": "On insulators with first-row d³ or high-spin d⁵ ions in our tests, it missed the measured anisotropy by up to 0.35 meV per magnetic atom. On eight of those in the DFT code, second variation missed by up to 0.13 meV, which was half of that crystal's measured value, and gave the wrong sign for one with a tiny anisotropy. r²SCAN has no unique form for spins that can tilt. On 60 random magnets with small cells, in the DFT code but with older PAW data and coarser k-meshes, the spin–orbit part in its multicollinear form, which we trust less, differed from the projected form's by a median of 21%, and had the other sign for 6. In the projected form, second variation came within 10% of self-consistent runs for 56 of the 58 of those that had both."}, "notes": ["In the calculated order, spins are opposed in all of the Fe–Fe pairs at 3.86 Å and in none at 5.47 Å. The real crystal's pattern can be another.", "The anisotropy is for 0 K, and includes the dipolar energy. We haven't tested the orbital moments against measurements.", "An element's sites are numbered as they come in the structure.", "The remaining notes are on the crystal's structure and ground state.", "In our tests on oxides, the gap in r²SCAN with a U missed measured ones by 0.5 eV on average, and was about as often too wide as too narrow.", "r²SCAN+U can choose the wrong magnetic order, or give one to a crystal that really has none."], "values": {"anisotropy_constant_MJ_per_m3": -0.22, "anisotropy_energy_meV_per_magnetic_atom": -0.13, "easy_plane_at_right_angles_to": "c", "direction_is_clear_of_the_known_error": false, "orbital_moments_μB": {"spins along c": {"Fe": 0.017, "O1": -0.001}, "spins along [110]": {"Fe": 0.018, "O1": 0.002}}}, "structure": {"origin_choice": 2, "cell": {"a": 3.865, "c": 13.154}, "sites": [["Sr", "2c", 0.25, 0.25, 0.1045], ["Sr", "2c", 0.25, 0.25, 0.3771], ["Fe", "2c", 0.25, 0.25, 0.7719], ["O", "2c", 0.25, 0.25, 0.9174], ["O", "4f", 0.75, 0.25, 0.2544], ["F", "2c", 0.25, 0.25, 0.5658]], "relaxed_in": "r²SCAN+U (U = 2.5 eV on Fe)", "starting_structure": "a measured one from the Crystallography Open Database"}, "ground_state": {"method": "r²SCAN+U", "program": "dft", "energy_above_hull_meV_per_atom": 3, "magnetic_order": "antiferromagnetic"}, "notes_on_the_results": {"notes": ["Spin–orbit coupling is added to the collinear state by second variation. In r²SCAN the spin moments within atomic spheres are Fe ±3.64, O1 ±0.19 μB. This calculation leaves out the U, so its moments and gap differ from the ground state's. Without spin–orbit coupling, and on a rough k-mesh, the gap is about 2.0 eV.", "The spins come out lying in the plane at right angles to c. Along c they cost 0.132 meV per magnetic atom more, so K = −0.216 MJ/m³. In our tests on insulators semilocal functionals have missed by as much as this K, so which direction is easiest is in some doubt. The order has less symmetry than the crystal, and these directions are for one of its domains.", "In meV per magnetic atom, the energy along [110] less that along c is made of −0.177 from spin–orbit coupling in second variation and +0.045 from the dipolar fields between the atoms (without a sample's shape). Half the change in each element's spin–orbit energy is Sr +0.003, Fe −0.179, O −0.003, F +0.000. That splits what two elements cause together equally between them, and would add up to the first part if second order were exact.", "Orbital moments are means over a site's atoms, projected on orthogonalised (Löwdin) atomic orbitals, in second variation, and positive where parallel to the atom's spin.", "The dipolar part is summed over the spin density of the run without spin–orbit coupling. It leaves out each atom's field on itself, taking an atom to be all the points that lie nearest to it. With touching spheres as the atoms, it would be +0.056 meV per magnetic atom, in place of +0.045.", "In its projected form, r²SCAN sees the spin density only along the direction that is being tested, so a tilt of the spins away from that direction has no exchange field.", "The finest k-mesh has 288 points, with a smearing of 0.05 eV. The directions are compared by their free energies at that smearing. The PAW data and the cutoff, of 627 eV, are the defaults of the DFT code."]}, "run_times": {"this_property": ["r²SCAN single point (28 atoms, 36 k-points, spin-polarised): 22 s on 8 vCPUs (Intel Xeon).", "NumPy and SciPy, dipolar sum over the spin density: 20 s on 8 vCPUs (Intel Xeon).", "r²SCAN single point with force-theorem magnetic anisotropy, continued from the converged state, 2 runs (28 atoms, 36 k-points, spin-polarised): 70 s and 3.3 min (288-point k-mesh for the non-self-consistent bands) on 8 vCPUs (Intel Xeon).", "Together these used 41 vCPU-minutes."]}}